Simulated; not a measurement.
{"formula": "RhPSe", "space_group": "P2_1/c", "property": "elastic stiffness", "method": {"name": "r²SCAN, from the stresses under strains of about 1% with the atoms relaxed, at 0 K", "program": "dft", "known_error": "In our tests of r²SCAN on semiconductors and insulators without moments, the bulk modulus was typically 6% from the measured one (167 crystals), and the shear modulus 4%, mostly too high (57)."}, "notes": ["The constants are the independent ones, in Voigt's notation, with x along a and y in the plane of a and b.", "The first three moduli are a polycrystal's, as Hill's means of Reuss's and Voigt's bounds, and they give the sound speeds and the Debye temperature. The hydrostatic bulk modulus is a single crystal's, in the limit of zero pressure. The minimum conductivity is Cahill's estimate of what vibrations alone would carry in the same solid fully disordered, at high temperature, and isn't the crystal's.", "An elastically stable crystal can still have unstable vibrations."], "structure": {"cell": {"a": 6.047, "b": 5.832, "c": 5.96, "beta": 103.38}, "sites": [["Rh", "4e", 0.2316, 0.0166, 0.244], ["P", "4e", 0.138, 0.1185, 0.856], ["Se", "4e", 0.3415, 0.619, 0.1611]], "relaxed_in": "r²SCAN", "starting_structure": "a calculated one from the Alexandria database"}, "values": {"bulk_modulus_GPa": 146, "shear_modulus_GPa": 87.6, "young_modulus_GPa": 219, "poisson_ratio": 0.25, "elastically_stable": true, "elastic_constants_GPa": {"C11": 266, "C12": 71.7, "C13": 67.3, "C22": 339, "C23": 71.7, "C33": 297, "C44": 80.4, "C55": 60.4, "C66": 88.6, "C15": 12.5, "C25": -1.9, "C35": -14.7, "C46": -20.7}, "density_g_per_cm3": 6.91, "hydrostatic_bulk_modulus_GPa": 146, "bulk_modulus_bounds_GPa": [146, 147], "shear_modulus_bounds_GPa": [83.2, 92.0], "universal_anisotropy_index": 0.54, "bulk_over_shear_modulus": 1.67, "young_moduli_along_x_y_z_GPa": [237, 309, 266], "linear_compressibilities_along_x_y_z_per_TPa": [2.66, 1.9, 2.31], "longitudinal_sound_speed_km_per_s": 6.17, "transverse_sound_speed_km_per_s": 3.56, "mean_sound_speed_km_per_s": 3.95, "debye_temperature_K": 457, "minimum_lattice_thermal_conductivity_W_per_m_K": 1.1}, "measured": ["Measured on RhPSe (pyrite-type derivative): density 7.26 g/cm³ (298 K, ordered, X-ray density).", "Measured on RhPSe (pyrite type, P213): density 7.26 g/cm³ (298 K, ordered, X-ray density)."], "ground_state": {"method": "r²SCAN", "program": "dft", "energy_above_hull_meV_per_atom": 22, "magnetic_order": "none"}, "notes_on_the_results": {"notes": ["The remaining notes are on the crystal's structure and ground state.", "The crystal lies 22 meV per atom above another structure of this formula, one from Alexandria in space group Pca2_1.", "At its size, the gap in r²SCAN is typically 20 to 40% too narrow, by our tests, and can be under half the real one."]}, "run_times": {"this_property": ["r²SCAN relaxation in a fixed cell for the elastic constants, 8 runs (12 atoms, 240 k-points): from 18 s to 36 s (both of those: 5 steps) on 16 vCPUs, summing to 3.2 min."]}}